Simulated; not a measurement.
{"formula": "SrAuP", "space_group": "P6_3/mmc", "property": "relaxed structure and formation energy", "method": {"name": "r²SCAN", "program": "our DFT code", "known_error": "On compounds other than oxides and halides in our tests, it missed measured formation enthalpies by 0.06 eV per atom and volumes by 1.6% on average. Its competing phases and elements may have used any of our builds. Put on one zero, their energies agreed within 0.13 meV per atom in nine of ten, but about one magnetic run in fifty ended in another state."}, "notes": ["A learned potential took the relaxation's first steps, and DFT finished it. No distortion of lower symmetry was looked for, except any that an order of spins or orbitals brings, so the crystal may be unstable against one.", "The values with spin–orbit coupling rest on a further run, with no atom moved. All the others leave it out. In our tests on six compounds, our DFT code and VASP differed by 0.01 eV per atom on average in the coupling's effect on the formation energy.", "The hull is built from a list of measured and predicted phases of these elements, in the same method. Most of those were relaxed by a learned potential and then loosely by DFT, which in a few left the potential's cell as it was.", "In our tests the cohesive energies of 22 transition metals missed by 0.4 eV per atom on average, and a compound carries its elements' errors in proportion.", "The states at the Fermi level are averaged over about 0.1 eV.", "The formation energy is relative to fcc Sr (ferromagnetic in r²SCAN, unlike the real metal; the moments lower that metal by about 8 meV per Sr atom), fcc Au and black P (measured enthalpies usually start from red P or else from white P, which lies higher).", "Our list of phases has no other structure of this formula, so none was compared.", "The relaxed crystal is itself among the listed phases, one from the Materials Project."], "structure": {"cell": {"a": 4.344, "c": 8.491}, "sites": [["Sr", "2a", 0, 0, 0], ["Au", "2c", "1/3", "2/3", 0.25], ["P", "2d", "1/3", "2/3", 0.75]], "relaxed_in": "r²SCAN", "before_relaxation": {"source": "a calculated one from the Materials Project", "space_group": "P6_3/mmc", "cell": {"a": 4.344, "c": 8.501}, "sites": [["Sr", "2a", 0, 0, 0], ["Au", "2c", "1/3", "2/3", 0.25], ["P", "2d", "1/3", "2/3", 0.75]]}}, "values": {"formation_energy_eV_per_atom": -1.051, "energy_above_hull_meV_per_atom": 0, "cohesive_energy_eV_per_atom": 3.92, "band_gap_eV": 0.0, "states_at_fermi_level_per_eV_per_atom": 0.04, "unenhanced_sommerfeld_coefficient_mJ_per_K2_per_mol_of_atoms": 0.1, "density_g_per_cm3": 7.55, "volume_Å3_per_atom": 23.13, "magnetic_order": "none", "formation_energy_with_spin_orbit_eV_per_atom": -1.061, "band_gap_with_spin_orbit_eV": 0.0, "states_at_fermi_level_with_spin_orbit_per_eV_per_atom": 0.05, "dimensions_of_bonding": 3, "is_polar": false, "nearest_neighbours_Å": {"Au–P": 2.51, "Sr–Au": 3.29}, "neighbours": {"Sr": "6 Au at 3.29 Å and 6 P at 3.29 Å [SrP₆ octahedron, angles 83 to 97°]", "Au": "3 P at 2.51 Å and 6 Sr at 3.29 Å [AuP₃ trigonal plane]", "P": "3 Au at 2.51 Å and 6 Sr at 3.29 Å"}, "lowest_mixture_of_other_formulas": [{"formula": "Sr3Au4P2", "space_group": "C2/m", "share_of_atoms": 0.75, "formation_energy_eV_per_atom": -0.942, "structure_is_from": "Alexandria"}, {"formula": "SrP2", "space_group": "P2_1/c", "share_of_atoms": 0.25, "formation_energy_eV_per_atom": -0.955, "structure_is_from": "the Materials Project"}], "energy_above_that_mixture_meV_per_atom": -106}, "notes_on_the_results": {"notes": ["Through its 6 P, Sr shares faces with 2 Sr, edges with 6 Sr and 6 Au, and corners with 12 Sr (Sr–P–Sr 135°) and 6 Au. Through its 3 P, Au shares edges with 6 Sr, and corners with 6 Sr and 6 Au (Au–P–Au 120°).", "No lower state came from starting with parallel spins.", "It has no gap, as the valence and conduction bands overlap, by at least 0.33 eV.", "With spin–orbit coupling it has no gap, as the valence and conduction bands overlap by at least 0.25 eV. Without it there is none, as they overlap by at least 0.33 eV. The two overlaps come from different k-points, so a change in them needn't all be the coupling's."]}, "run_times": {"relaxation_and_ground_state": ["The learned potential PET-MAD, first guess at the structure, which DFT may not use (6 atoms): 8 s on 4 vCPUs (Intel Xeon).", "Our DFT code, r²SCAN single point, 6 runs (6 atoms): from 4 s (81 k-points, spin-polarised) to 11 s (864 k-points) on 4 vCPUs (AMD EPYC), summing to 45 s.", "Our DFT code, r²SCAN relaxation, 2 runs (6 atoms): 5 s (196 k-points, 4 steps) and 8 s (405 k-points, 3 steps) on 4 vCPUs (AMD EPYC).", "Our DFT code, r²SCAN single point with band energies, 3 runs (6 atoms, 405 k-points): from 8 s (bands at 13 k-points) to 11 s (bands at 147 k-points) on 4 vCPUs (AMD EPYC), summing to 27 s.", "Our DFT code, r²SCAN single point with band energies (6 atoms, 405 k-points, bands at 428 k-points): 7 s on 16 vCPUs (AMD EPYC).", "Our DFT code, r²SCAN single point with density of states (6 atoms, 196 k-points, 1,568-point k-mesh for the density of states): 9 s on 4 vCPUs (AMD EPYC).", "Our DFT code, r²SCAN+SOC single point with density of states (6 atoms, 196 k-points, 1,568-point k-mesh for the density of states): 26 s on 16 vCPUs (AMD EPYC).", "Our DFT code, r²SCAN+SOC single point with band energies (6 atoms, 196 k-points, bands at 10 k-points): 14 s on 4 vCPUs (AMD EPYC).", "Together these used 17 vCPU-minutes."]}}